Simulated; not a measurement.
{"material": "amorphous Bi₆₀La₂₅Nb₁₅ oxide", "family": "optical oxide films and glasses", "design": {"base": "Bi", "second": "Nb", "second_percent": 15, "third": "La", "third_percent": 25, "fourth": null, "fourth_percent": 0}, "nominal_atomic_percent": {"Bi": 22.64, "La": 9.43, "Nb": 5.66, "O": 62.26}, "method": "The learned potential PET-MAD-S 1.6 cooled 6 melts of about 101 atoms (starting temperature 3700 to 4300 K) at 82 to 95 K/ps, with its pressure corrected to DFT's, to 45% of their starting temperature, and then to 300 K in a few ps. r²SCAN+rVV10 then relaxed each glass's atoms and volume at 0 K. Springs kept the hot anions from pairing. So fast a quench leaves more disorder than a real glass has, and the composition may really crystallise or unmix. VASP then calculated the cells in r²SCAN+rVV10 at one k-point, without spin. A cell counts as relaxed if no force is over 0.15 eV/Å. A learned potential proposes how the ions follow a strain or a field, and directions in which it slides are pinned. That can leave one cell's modulus a fifth too high. The moduli are Voigt's averages, an upper bound. Neighbours are counted within 1.32 times the cation's usual distance to its three nearest anions, and their means are over the cations. The mean bond length averages each kind of bond's median. The formation energy is from the elements' crystals and molecules, whose runs had their own cutoff and k-meshes, with no correction. ε∞ and the Born charges are plain r²SCAN's. ε∞ and the Born charges are from our DFT code, by perturbation theory on a 3×3×3 mesh, and the ions' part of κ from its r²SCAN+rVV10 forces at one k-point. For the charges and the ions' part, our DFT code first relaxed each cell's atoms and volume again, in r²SCAN+rVV10. ε∞, the other values and any relaxed structure shown are of the cells as VASP had relaxed them. The spectrum is VASP's r²SCAN+U, with a U of 3 eV on La's 4f shell, in Dudarev's form. It is of independent electrons on a 2×2×2 mesh, with the empty bands raised by HSE06's shift from r²SCAN+U's levels. Tauc's line is fitted where α is 30,000 to 200,000 per cm, and no gap is given where it ends well below the cells' lowest transitions. The index is at 633 nm, from our DFT code's ε∞, with that spectrum's dispersion.", "check_against_measurements": {"summary": "Against measurements on dense films and bulk glasses of oxides and oxynitrides, this method's mean error, and its root-mean-square error in a change, were: density 1% low and 5% (45 cases); Young's modulus 18% low and 21% (29 cases); index 1% high and 3% (34 cases); dielectric constant κ 3% low and 37% (76 cases); Tauc gap 13% low and 23% (31 cases, and 1 with no value). Over amorphous materials of all sorts, they were 1% high and 2% for 50 bond lengths, and 1% high and 13% for 53 coordination numbers. No formation energy or thermal conductivity was compared. Those cases had ε∞, the Born charges and the forces from VASP, so the index and κ with our DFT code's haven't been compared with measurements. Those cases had no U on La, so the Tauc gap and the index with it haven't been compared with measurements.", "properties": {"density": {"bar": "met", "least_change_taken_as_resolved": "12%"}, "Young's modulus": {"bar": "missed, with an error in a change of 21% (23% among films), against a bar of 11% and 64% for predicting no change", "least_change_taken_as_resolved": "26%"}, "refractive index": {"bar": "missed, with an error in a change of 4.1% among films, against a bar of 3.5% and 19% for predicting no change", "least_change_taken_as_resolved": "7%"}, "dielectric constant κ": {"bar": "missed, with an error in a change of 37% (45% among films), against a bar of 15% and 90% for predicting no change", "least_change_taken_as_resolved": "57%"}, "Tauc gap": {"bar": "missed, with an error in a change of 23%, against a bar of 9% and 39% for predicting no change", "least_change_taken_as_resolved": "26%"}, "mean bond length": {"bar": "missed, with an error in a change of 2.7% among films, against a bar of 2% and 22% for predicting no change", "least_change_taken_as_resolved": "4%"}, "mean coordination number": {"bar": "missed, with an error in a change of 13% (15% among films), against a bar of 10% and 69% for predicting no change", "least_change_taken_as_resolved": "17%"}}}, "density_g_per_cm3": {"mean": 7.234, "standard_error": 0.091, "cells": 6}, "youngs_modulus_gpa": {"mean": 49.329, "standard_error": 1.808, "cells": 6}, "refractive_index": {"mean": 2.276, "standard_error": 0.021, "cells": 4}, "static_dielectric_constant": {"mean": 25.734, "standard_error": 0.868, "cells": 4}, "tauc_gap_ev": {"mean": 3.293, "standard_error": 0.065, "cells": 4}, "mean_coordination": {"mean": 5.443, "standard_error": 0.047, "cells": 6}, "mean_bond_length_angstrom": {"mean": 2.283, "standard_error": 0.005, "cells": 6}, "formation_energy_ev_per_atom": {"mean": -2.203, "standard_error": 0.012, "cells": 6}, "reuss_lower_bound_on_youngs_modulus_gpa": 41.555, "neighbours": {"Bi": {"O": {"number": 4.752, "median_distance_angstrom": 2.251}}, "La": {"O": {"number": 7.105, "median_distance_angstrom": 2.486}}, "Nb": {"O": {"number": 5.441, "median_distance_angstrom": 1.954}}, "O": {"Bi": {"number": 1.731, "median_distance_angstrom": 2.251}, "La": {"number": 1.077, "median_distance_angstrom": 2.486}, "Nb": {"number": 0.492, "median_distance_angstrom": 1.954}}}, "spectrum": {"note": "Near and below the gap it includes the defect states that so fast a quench leaves.", "photon_energy_ev": [2.3, 2.8, 3.3, 3.8, 4.3, 4.8, 5.3, 5.8, 6.3], "epsilon_2": [0.0, 0.0, 0.009, 0.456, 1.592, 2.86, 4.475, 5.527, 6.119]}, "notes_on_the_results": {"remarks": ["Cell 3's response to a field is kept, but is doubtful. Our DFT code's relaxation rearranged it, moving an atom by 1.7 Å, so the ions' part of its κ is of a different structure from its other values.", "Cell 4's response to a field is kept, but is doubtful. Our DFT code's relaxation rearranged it, moving an atom by 2.0 Å, so the ions' part of its κ is of a different structure from its other values.", "HSE06's highest filled and lowest empty levels at Γ, which may be a defect's, lie 3.36, 3.45, 3.53, 3.52 eV apart in the cells. It puts the six levels on each side of the gap 0.75 eV further apart, on average, than r²SCAN+U does.", "Tauc's line is fitted to the cells' mean r²SCAN+U spectrum of independent electrons, raised by that much, where α is 30,000 to 200,000 cm⁻¹. α first reaches 10,000 cm⁻¹ at 3.45 eV and 100,000 cm⁻¹ at 4.20 eV.", "The cells' own indices are 2.328, 2.260, 2.227, 2.288, and those cells' mean density is 7.295 g/cm³."]}, "run_times": ["r²SCAN response to a field in our DFT code, 8 runs (100 to 101 atoms): 42 to 52 s each on one H100.", "r²SCAN+rVV10 relaxation in our DFT code, 4 runs (100 to 101 atoms): 279 to 643 s each on 8 vCPUs (Intel Xeon).", "r²SCAN+rVV10 force constants in our DFT code, along moves proposed by the learned potential PET-MAD-S 1.6, 4 runs (100 to 101 atoms): 258 to 691 s each on 8 vCPUs (AMD EPYC, Intel Xeon)."]}